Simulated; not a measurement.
{"step": "CHNC(CH3)NC* + O* → CNC(CH3)NC* + OH*", "face": "Ni(111)", "about": "Part of a network of reactions for the thermal atomic layer deposition of Ni on itself. The slab was cut from the crystal at rev-vdW-DF2's lattice (a = 3.497 Å), and is 6.1 Å thick, with its lowest 50% of atoms held. It's a magnet in rev-vdW-DF2, with up to 0.7 μB on an atom, and the learned potentials that proposed its structures take no spin. In rev-vdW-DF2's tests of this slab with Cl, CO and an adatom, a finer k-mesh than the energies' moved an energy of adsorption by up to 0.01 eV (0.8%), a wider cell (where the site was the same) by 0.007 eV (0.4%), and more held layers by 0.01 eV (0.6%), where the percentages are of those energies' mean size. r²SCAN+rVV10 makes the clean slab a stronger magnet than rev-vdW-DF2 does (0.81 μB an atom against 0.65), and can stand apart on it: counted from CH₄ and H₂, it puts a C atom 0.48 eV higher, against at most 0.13 on the pure metals without spin.", "method": "Plane-wave PAW DFT in our DFT code. rev-vdW-DF2 made the structures and vibrations, from starts that learned potentials proposed, and r²SCAN+rVV10, optB88-vdW and RPBE are single points on those structures. optB88-vdW is close kin to rev-vdW-DF2, so their agreement shows little, and RPBE has no dispersion, so it binds large fragments too weakly. A star marks what is adsorbed. Each fragment is alone in its cell on a clean face, where a film that grows is crowded and rough. Energies are electronic, with no zero-point energy unless they say so. The slab is Ni64, with its lowest 32 atoms held, in a cell of 0.85 nm² by 25 Å, with a dipole correction. Its k-mesh is 2×2 shifted for structures and 3×3 shifted for energies, which are extrapolated from a Gaussian smearing of 0.2 eV. Each energy had a search for lower electronic states. rev-vdW-DF2's also tested for a magnet, and the other methods have spin only where it found one. Wavenumbers are with the slab held still, so by the reduced mass the stretch of a bond to one of its atoms is too low, by up to about half where that atom is much the lighter. Reactants and products are each at their lowest found, and apart, from runs that aren't among those timed here. Atoms count as bonded within 1.22 times the sum of their covalent radii plus 0.1 Å, and hollows of different stacking aren't told apart.", "search": "The learned potential PET-MAD began 18 scans and 40 guesses with the bonds half made, and refined the lowest, which it also tried at 24 other places. Another learned potential climbed from 32 copies of the lowest tops. DFT tried 4 of the lowest paths, and a lower one may exist. Moves between sites and conformers are taken to be faster than the step. One calculator jumped between all these structures, which is the likely cause of any warning on its trajectory's energy.", "known_errors": ["Against 15 barriers of small molecules on Ru, Rh, Ir and NiAl, derived from measurements (three are those of functionals that match molecular beams, one of them RPBE), the mean absolute error was 0.41 eV (46% of the mean size) in rev-vdW-DF2, 0.50 (55%) in r²SCAN+rVV10, 0.35 (39%) in optB88-vdW and 0.16 (18%) in RPBE. On average rev-vdW-DF2 put the 7 from the gas 0.56 eV (77%) too low, the 5 splittings on the surface 0.29 eV (31%) too low and the 3 recombinations 0.28 eV (22%) too high. In rev-vdW-DF2, 29 differences between them of over 0.2 eV (0.87 on average) were 58% off, and 86% had the right sign. So rev-vdW-DF2 missed our pass mark (0.2 eV and 25%, with differences under 50% off and 85% right in sign). RPBE met it. Trends between faces are barely tested. No measured case had a halogen, a precursor or a large ligand, or was on Mo or a silicide.", "A random 162 steps were searched again on PET-MAD alone, about three times as hard and from another seed. In rev-vdW-DF2 its top was over 0.1 eV lower (about 14% of a typical barrier) in 24, and that much higher in 11. Only 10 of the lower ones were converged saddles that lead to the products, and those were at most 0.5 eV lower.", "As a test of the program alone, VASP made r²SCAN+rVV10 single points on the same structures for 1099 steps of smaller fragments without spin. Its barriers differed from our DFT code's by a mean 0.004 eV (0.6% of their mean size), and by at most 0.03."], "outcome": "The top is a saddle that was converged on DFT's forces, with a negative curvature along its mode. DFT relaxations from its two sides gave the structures before and after it. Those could stop at 0.05 eV/Å, so either may be a shelf and no true minimum.", "top_above_the_reactants_eV": {"rev-vdW-DF2": 1.06, "r²SCAN+rVV10": 1.01, "optB88-vdW": 1.1, "RPBE": 0.91, "range": "0.19 eV, 19% of their mean size (0.09 eV without RPBE)"}, "reaction_energy_eV": {"rev-vdW-DF2": -0.5, "r²SCAN+rVV10": -0.66, "optB88-vdW": -0.52, "RPBE": -0.67, "range": "0.17 eV, 29% of their mean size (0.16 eV without RPBE)", "signs": "agree"}, "rates": {"about": "By transition-state theory, at kT/h over the highest in free energy of the top and the two sides, with no tunnelling, diffusion or count of equivalent paths. Where two fragments meet, a constant is per site, and is to be multiplied by both coverages. The adsorbate's atoms vibrate harmonically on a rigid slab, with imaginary modes and those under 50 cm⁻¹ raised to that, which understates the entropy of what is loosely bound.", "°C": [200, 300, 400], "forward": {"rev-vdW-DF2_zero_point_change_to_the_top_eV": -0.18, "rev-vdW-DF2_prefactor_over_the_top_at_300_°C_per_s": "4.4e+13", "log10_rate_constant_per_s": {"rev-vdW-DF2": [4.2, 5.9, 7.2], "r²SCAN+rVV10": [4.8, 6.4, 7.6], "optB88-vdW": [3.7, 5.6, 6.8], "RPBE": [5.8, 7.2, 8.3], "range": [2.1, 1.6, 1.5], "range_without_RPBE": [1.1, 0.8, 0.8]}}, "backward": {"rev-vdW-DF2_zero_point_change_to_the_top_eV": -0.16, "rev-vdW-DF2_prefactor_over_the_top_at_300_°C_per_s": "7.5e+12", "log10_rate_constant_per_s": {"rev-vdW-DF2": [-2.1, 0.6, 2.4], "r²SCAN+rVV10": [-3.2, -0.4, 1.6], "optB88-vdW": [-2.7, 0.1, 2.0], "RPBE": [-2.3, 0.4, 2.3], "range": [1.1, 1.0, 0.8], "range_without_RPBE": [1.1, 1.0, 0.8]}}}, "in_rev-vdW-DF2": {"apart": {"CHNC(CH3)NC*": "C to 3 Ni; N to 1 Ni; C to 2 Ni", "O*": "O to 3 Ni", "CNC(CH3)NC*": "C to 3 Ni (×2)", "OH*": "O to 3 Ni"}, "along_the_path": {"before": {"eV_against_the_top_on_the_structures_mesh": -0.86, "parting_C9–H10_Å": 1.25, "forming_H10–O11_Å": 2.99, "bonded": "C to 3 Ni (×2); H to 1 Ni; O to 3 Ni"}, "top": {"eV_against_the_top_on_the_structures_mesh": 0.0, "parting_C9–H10_Å": 1.38, "forming_H10–O11_Å": 1.41, "bonded": "C to 3 Ni (×2); H to 1 Ni; O to 3 Ni"}, "after": {"eV_against_the_top_on_the_structures_mesh": -1.3, "parting_C9–H10_Å": 2.66, "forming_H10–O11_Å": 0.98, "bonded": "C to 3 Ni (×2); O to 2 Ni"}}, "at_the_top": {"bonds_to_the_slab_Å": {"C1–Ni(s)": [1.88, 1.89, 1.92], "C9–Ni(s)": [1.92, 1.93, 2.1], "H10–Ni(s)": [1.69], "O11–Ni(s)": [1.85, 1.86, 2.03]}, "own_bonds_Å": {"C1–N2": 1.28, "N2–C3": 1.34, "C3–C4": 1.49, "C3–N8": 1.34, "N8–C9": 1.31, "C9–H10": 1.38}, "bader_charge_e": -1.39, "bader_charges_e": {"C1": 0.27, "N2": -1.22, "C3": 1.04, "C4": 0.04, "N8": -1.17, "C9": 0.14, "O11": -0.91}, "work_function_eV": {"clean": 5.33, "with_it": 4.78}, "d_band_centre_of_the_bonded_atoms_when_clean_eV": -1.46, "moment_of_the_cell_μB": {"clean": 41.45, "with_it": 39.38}, "largest_move_of_a_slab_atom_Å": 0.14, "wavenumbers_cm-1": "1351i 52 68 136 158 199 250 267 297 346 403 413 429 434 484 560 585 623 655 850 980 1010 1259 1281 1322 1369 1406 1426 1431 1538 2949 3017 3065", "structure_Å": "C1 0.00 0.00 1.30; N2 0.12 0.02 2.58; C3 1.18 -0.42 3.29; C4 1.15 -0.27 4.77; H5 0.58 -1.10 5.22; H6 2.16 -0.30 5.18; H7 0.64 0.66 5.05; N8 2.24 -1.01 2.72; C9 2.44 -1.25 1.46; H10 3.20 -2.41 1.53; O11 3.89 -3.61 1.27; Ni(s) -1.24 -0.72 0.09; Ni(s) 1.25 -0.72 0.04; Ni(s) 0.01 1.42 0.06; Ni(s) 2.40 -2.86 0.11; Ni(s) 3.72 -0.68 0.13; Ni(s) 3.73 -5.04 0.09; Ni(s) 5.05 -2.86 0.04"}}, "run_times": ["a search for a fragment's poses with the learned potential PET-MAD (74 atoms): 743 s on 16 vCPUs (Intel Xeon).", "a search for a step's saddles with the learned potential PET-MAD (75 atoms): 2,471 s on 16 vCPUs (AMD EPYC).", "rev-vdW-DF2 search for a saddle and its ends in our DFT code, with the learned potential PET-MAD choosing the steps, 2 runs (75 atoms): 2,127 to 2,562 s each on 16 vCPUs (Intel Xeon).", "rev-vdW-DF2 relaxation of a slab in our DFT code (64 atoms): 78 s on 16 vCPUs (AMD EPYC).", "rev-vdW-DF2 single point on a slab in our DFT code, with a search for lower electronic states, 3 runs (64 to 75 atoms): 123 to 237 s each on 16 vCPUs (AMD EPYC, Intel Xeon).", "r²SCAN+rVV10 single point on a slab in our DFT code, with a search for lower electronic states, 2 runs (64 to 75 atoms): 859 to 1,261 s each on 16 vCPUs (AMD EPYC, Intel Xeon).", "optB88-vdW single point on a slab in our DFT code, with a search for lower electronic states, 2 runs (64 to 75 atoms): 419 to 463 s each on 16 vCPUs (Intel Xeon).", "RPBE single point on a slab in our DFT code, with a search for lower electronic states, 2 runs (64 to 75 atoms): 187 to 303 s each on 16 vCPUs (Intel Xeon).", "searches for saddles and their ends with a learned potential, and not DFT (75 atoms): 24 s on one shared H100.", "rev-vdW-DF2 force constants of an adsorbate by finite differences in our DFT code, 2 runs (75 atoms): 696 to 1,066 s each on 16 vCPUs (AMD EPYC)."]}